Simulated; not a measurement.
{"formula": "RbPb2CeBr8", "space_group": "P2/m", "property": "refractive index and optical absorption", "method": {"name": "r²SCAN+U by independent particles, moved to HSE06's gap, without excitons, local fields, phonons or spin–orbit coupling", "program": "dft", "known_error": "We have no test on magnets, and in our tests on 54 other crystals with direct gaps over 1.2 eV, it missed the refractive index measured below the gap by 3% on average."}, "notes": ["In a magnet one shift for all transitions is crude, and those within an ion's own shell, which colour many such crystals, are missing. With Pb, spin–orbit coupling could lower the edge by anything from almost nothing to about 1.2 eV, and no value from this spectrum is corrected for that. If p, d or f levels of Pb form a band edge, spin–orbit coupling mixes them, which can brighten a weak or forbidden transition, though not one that parity forbids, and can shrink the spread between polarisations. r²SCAN+U misplaces the f levels of Ce, so the transitions from or to them are unreliable.", "Spin–orbit coupling, which is left out, splits a partly filled f shell, and may change the gap and this spectrum markedly.", "The onsets share the error of HSE06's gap. We have no test on such magnets, and in our tests on 44 magnetic insulators of 3d metals HSE06 missed the measured gap by 0.7 eV on average.", "Coordinates of k are in the reciprocal axes of the conventional cell.", "The remaining notes are on the crystal's structure and ground state.", "In our tests on UO₂, CeO₂ and CeF₃, the gap in r²SCAN+U was about 1 to 3 eV too narrow (against the measured gaps in Chen and Kaltsoyannis, J. Phys. Chem. C 126, 11426, 2022; Lukens et al., Chemical Science, 2023; and Itoh et al., Journal of Luminescence, 2009).", "With spin–orbit coupling a gap in r²SCAN+U is usually too narrow, so it needn't be nearer the real one than the gap without.", "r²SCAN+U can choose the wrong magnetic order, or give one to a crystal that really has none."], "caution": "The crystal's structure or ground state is in some doubt; see the notes after the results.", "structure": {"cell": {"a": 6.937, "b": 9.351, "c": 7.259, "beta": 90.74}, "sites": [["Rb", "1a", 0, 0, 0], ["Pb", "2l", 0.5, 0.2466, 0.5], ["Ce", "1b", 0, 0.5, 0], ["Br", "2m", 0.2648, 0, 0.6203], ["Br", "2n", 0.2433, 0.5, 0.6667], ["Br", "4o", 0.2527, 0.2802, 0.154]], "relaxed_in": "r²SCAN+U (U = 1 eV on Ce)", "starting_structure": "a calculated one from the Alexandria database"}, "values": {"refractive_index_at_long_wavelengths": 1.83, "electronic_permittivity": 3.34, "refractive_index_at_589_nm": 1.87, "refractive_index_at_589_nm_by_polarisation": {"at 38° from c": 1.83, "at 39° from a": 1.88, "along b": 1.89}, "birefringence_at_long_wavelengths": 0.056, "birefringence_at_589_nm": 0.061, "abbe_number": 28, "onset_of_direct_absorption_at_1_per_μm_eV": 4.85, "onset_above_band_gap_eV": 1.0, "onset_of_direct_absorption_at_10_per_μm_eV": 5.65, "direct_absorption_at_589_nm_per_μm": 0, "efficiency_of_an_ideal_solar_cell_0.5_μm_thick_by_direct_absorption_percent": 0.0}, "ground_state": {"method": "r²SCAN+U", "program": "dft", "energy_above_hull_meV_per_atom": 50, "magnetic_order": "ferromagnetic", "kind_of_order_is_decided_in_this_method": false}, "notes_on_the_results": {"notes": ["Every transition is moved up by 1.77 eV, which makes the least direct gap 3.85 eV, as in HSE06. That is also its band gap.", "The transition across r²SCAN+U's least direct gap, at the zone-boundary point k = (0.5, 0.5, −0.5), is forbidden or nearly so: its Kane energy 2|p|²/m is under 0.01 eV. The first transition at that point whose mean Kane energy is 1 eV or more lies 2.02 eV higher.", "Direct absorption that is under 1 per μm, but can still matter in a thick piece, begins at the least direct gap of 3.85 eV.", "Some polarisation reaches 1 per μm at 4.81 eV, and at 5.19 eV all of them do, a spread of 0.38 eV. The first polarisation lies at 24° from c and the last along b, 90° apart. In between, the strongest absorption falls back to 1.5 per μm, at 5.17 eV.", "Up to 11 eV, the mean ε₂, smoothed by 0.1 eV, has a peak of 6.8 at 7.2 eV.", "The remaining notes are on the crystal's structure and ground state.", "The magnetic order is undecided, since the lowest states are too close to rank with confidence."]}, "run_times": {"this_property": ["HSE06 single point with band energies (12 atoms, 20 k-points, bands at 6 k-points, spin-polarised): 7.5 min on 16 vCPUs (Intel Xeon).", "r²SCAN+U single point with independent-particle optics, 2 runs (12 atoms, 96 k-points, spin-polarised): 40 s (1 k-point for the optics, 38 empty bands) and 10 min (91 empty bands, k·p interpolation between the k-points) on 16 vCPUs (Intel Xeon).", "Together these used 5.0 vCPU-hours."]}}